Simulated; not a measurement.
{"series": "surface segregation, as the face changes (dopant: Ga; its sublattice: cation sites; crystal: InP; cover: none)", "what_changes": "the face", "about": "These values are gathered from the members' own records, and the series may have further members that aren't given here. A pair of members is compared in the methods that have both. The methods disagree on it if two put it in opposite orders, each by more than any stated margin, and it's otherwise too close to tell if one is within that margin. Signs are counted likewise. A percentage is null where the mean size is within the margin. Agreement between methods doesn't show that they're right.", "quantities": [{"quantity": "the segregation energy from a deep layer to the lowest site in the outermost layer of the atoms that it replaces, with any cover left in place, in eV", "methods_and_checks": ["Plane-wave PAW DFT on slabs in the DFT code, with no zero-point terms. The structures were relaxed with r²SCAN+rVV10, and any other method is a single point on those. This sort of step missed our check against measurements. Against 6 measured segregation enthalpies on Si(001) and Ge(001), r²SCAN+rVV10 was off by 0.29 eV on average (53% of their mean size), and too low in 4. On the same structures the error was 0.30 eV (53%) in HSE06-D3(BJ), 0.26 eV (47%) in rev-vdW-DF2, 0.28 eV (51%) in RPBE. Of 9 differences over 0.3 eV between those cases, r²SCAN+rVV10 had the right sign in 8, and was off by 0.39 eV (72%) on average. The references are all one laboratory's, from growth that may not have reached equilibrium, and no compound was checked. RPBE has no dispersion term, so can put a state that dispersion binds, as it does a large adsorbed molecule, far too high. The methods' agreement is therefore also counted without it. "], "members": [{"member": "(001)-2×4 with mixed dimers", "r²SCAN+rVV10": 0.33, "HSE06-D3(BJ)": 0.33, "rev-vdW-DF2": 0.33, "RPBE": 0.3, "ωB97M-V": 0.31}, {"member": "(110)", "r²SCAN+rVV10": 0.03, "HSE06-D3(BJ)": 0.02, "rev-vdW-DF2": 0.06, "RPBE": 0.04, "ωB97M-V": -0.01}, {"member": "(111)A-2×2", "r²SCAN+rVV10": 0.05, "HSE06-D3(BJ)": 0.05, "rev-vdW-DF2": 0.07, "RPBE": 0.02, "ωB97M-V": 0.02}], "agreement": {"margin": 0.03, "all methods but RPBE": {"on_each_member's_sign": {"agree": 1, "disagree": 0, "too_close_to_tell": 2}, "on_each_pair's_order": {"agree": 2, "disagree": 0, "too_close_to_tell": 1}}, "all methods": {"on_each_member's_sign": {"agree": 1, "disagree": 0, "too_close_to_tell": 2}, "on_each_pair's_order": {"agree": 2, "disagree": 0, "too_close_to_tell": 1}}, "HSE06-D3(BJ) against r²SCAN+rVV10": {"on_each_member's_sign": {"agree": 2, "disagree": 0, "too_close_to_tell": 1}, "on_each_pair's_order": {"agree": 2, "disagree": 0, "too_close_to_tell": 1}, "mean_difference": -0.00333, "mean_absolute_difference_as_percent_of_the_mean_size": 2.4, "mean_absolute_difference_in_changes_between_members_as_percent_of_their_mean_size": 3.3}, "rev-vdW-DF2 against r²SCAN+rVV10": {"on_each_member's_sign": {"agree": 2, "disagree": 0, "too_close_to_tell": 1}, "on_each_pair's_order": {"agree": 2, "disagree": 0, "too_close_to_tell": 1}, "mean_difference": 0.0167, "mean_absolute_difference_as_percent_of_the_mean_size": 12.2, "mean_absolute_difference_in_changes_between_members_as_percent_of_their_mean_size": 10.0}, "ωB97M-V against r²SCAN+rVV10": {"on_each_member's_sign": {"agree": 1, "disagree": 0, "too_close_to_tell": 2}, "on_each_pair's_order": {"agree": 2, "disagree": 0, "too_close_to_tell": 1}, "mean_difference": -0.03, "mean_absolute_difference_as_percent_of_the_mean_size": 22.0, "mean_absolute_difference_in_changes_between_members_as_percent_of_their_mean_size": 6.7}, "RPBE against r²SCAN+rVV10": {"on_each_member's_sign": {"agree": 1, "disagree": 0, "too_close_to_tell": 2}, "on_each_pair's_order": {"agree": 2, "disagree": 0, "too_close_to_tell": 1}, "mean_difference": -0.0167, "mean_absolute_difference_as_percent_of_the_mean_size": 17.1, "mean_absolute_difference_in_changes_between_members_as_percent_of_their_mean_size": 13.3}}}, {"quantity": "the segregation energy from a deep layer to the lowest site in the second outermost layer of the atoms that it replaces, with any cover left in place, in eV", "methods_and_checks": ["Plane-wave PAW DFT on slabs in the DFT code, with no zero-point terms. The structures were relaxed with r²SCAN+rVV10, and any other method is a single point on those. This sort of step missed our check against measurements. Against 6 measured segregation enthalpies on Si(001) and Ge(001), r²SCAN+rVV10 was off by 0.29 eV on average (53% of their mean size), and too low in 4. On the same structures the error was 0.30 eV (53%) in HSE06-D3(BJ), 0.26 eV (47%) in rev-vdW-DF2, 0.28 eV (51%) in RPBE. Of 9 differences over 0.3 eV between those cases, r²SCAN+rVV10 had the right sign in 8, and was off by 0.39 eV (72%) on average. The references are all one laboratory's, from growth that may not have reached equilibrium, and no compound was checked. RPBE has no dispersion term, so can put a state that dispersion binds, as it does a large adsorbed molecule, far too high. The methods' agreement is therefore also counted without it. "], "members": [{"member": "(001)-2×4 with mixed dimers", "r²SCAN+rVV10": 0.17, "HSE06-D3(BJ)": 0.17, "rev-vdW-DF2": 0.14, "RPBE": 0.11, "ωB97M-V": 0.16}, {"member": "(110)", "r²SCAN+rVV10": -0.02, "HSE06-D3(BJ)": -0.03, "rev-vdW-DF2": 0.0, "RPBE": 0.0, "ωB97M-V": -0.02}, {"member": "(111)A-2×2", "r²SCAN+rVV10": -0.03, "HSE06-D3(BJ)": -0.03, "rev-vdW-DF2": -0.02, "RPBE": -0.03, "ωB97M-V": -0.02}], "agreement": {"margin": 0.03, "all methods but RPBE": {"on_each_member's_sign": {"agree": 1, "disagree": 0, "too_close_to_tell": 2}, "on_each_pair's_order": {"agree": 2, "disagree": 0, "too_close_to_tell": 1}}, "all methods": {"on_each_member's_sign": {"agree": 1, "disagree": 0, "too_close_to_tell": 2}, "on_each_pair's_order": {"agree": 2, "disagree": 0, "too_close_to_tell": 1}}, "HSE06-D3(BJ) against r²SCAN+rVV10": {"on_each_member's_sign": {"agree": 1, "disagree": 0, "too_close_to_tell": 2}, "on_each_pair's_order": {"agree": 2, "disagree": 0, "too_close_to_tell": 1}, "mean_difference": -0.00333, "mean_absolute_difference_as_percent_of_the_mean_size": 4.5, "mean_absolute_difference_in_changes_between_members_as_percent_of_their_mean_size": 5.0}, "rev-vdW-DF2 against r²SCAN+rVV10": {"on_each_member's_sign": {"agree": 1, "disagree": 0, "too_close_to_tell": 2}, "on_each_pair's_order": {"agree": 2, "disagree": 0, "too_close_to_tell": 1}, "mean_difference": 0.0, "mean_absolute_difference_as_percent_of_the_mean_size": 27.3, "mean_absolute_difference_in_changes_between_members_as_percent_of_their_mean_size": 25.0}, "ωB97M-V against r²SCAN+rVV10": {"on_each_member's_sign": {"agree": 1, "disagree": 0, "too_close_to_tell": 2}, "on_each_pair's_order": {"agree": 2, "disagree": 0, "too_close_to_tell": 1}, "mean_difference": 0.0, "mean_absolute_difference_as_percent_of_the_mean_size": 9.1, "mean_absolute_difference_in_changes_between_members_as_percent_of_their_mean_size": 10.0}, "RPBE against r²SCAN+rVV10": {"on_each_member's_sign": {"agree": 1, "disagree": 0, "too_close_to_tell": 2}, "on_each_pair's_order": {"agree": 2, "disagree": 0, "too_close_to_tell": 1}, "mean_difference": -0.0133, "mean_absolute_difference_as_percent_of_the_mean_size": 36.4, "mean_absolute_difference_in_changes_between_members_as_percent_of_their_mean_size": 40.0}}}]}